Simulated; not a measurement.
{"formula": "Au14GeSb", "space_group": "Amm2", "property": "Mössbauer parameters", "of": {"nucleus": "121Sb"}, "method": {"name": "r²SCAN", "program": "dft", "known_error": "In our tests its isomer shifts missed 16 measured ones by 0.5 mm/s on average, and its quadrupole couplings missed 83 measured ones of various elements, three of them Sb's, by 10% in the median."}, "notes": ["The parameters are for atoms at rest. Velocities are for the γ ray of 37.13 keV. The coupling is eQVzz, for the ground level's tabulated quadrupole moment Q of −543 mb (Stone, IAEA, INDC(NDS)-0833, 2021).", "The isomer shift is against InSb, from the density at the nucleus by a straight line that is fitted to the measured shifts of 16 sites. In our tests that line put InSb itself at +0.47 mm/s, and not at zero. How well it ranks similar crystals hasn't been tested.", "Spin–orbit coupling is left out, which can move the gradients at and beside Au and Sb. In our tests it moved some heavy elements' by next to nothing, and Bi's in Bi₂Se₃ by over half."], "caution": "Some of these results are doubtful; see the notes after them.", "structure": {"cell": {"a": 9.628, "b": 5.926, "c": 10.124}, "sites": [["Au", "2a", 0, 0, 0.0009], ["Au", "2a", 0, 0, 0.5], ["Au", "4c", 0.2452, 0, 0.6684], ["Au", "4c", 0.2513, 0, 0.1671], ["Au", "4d", 0, 0.2476, 0.2488], ["Au", "4e", 0.5, 0.246, 0.7496], ["Au", "8f", 0.2458, 0.2471, 0.9171], ["Ge", "2b", 0.5, 0, 0.0073], ["Sb", "2b", 0.5, 0, 0.4963]], "relaxed_in": "r²SCAN", "starting_structure": "a calculated one from the Alexandria database"}, "values": {"sites": {"Sb": {"isomer_shift_mm_per_s": -3.08, "quadrupole_coupling_mm_per_s": 3.15, "Vzz_1e21_V_per_m2": -7.18, "asymmetry": 0.36, "Vzz_axis": "along b (towards a neighbouring Ge)"}}}, "ground_state": {"method": "r²SCAN", "program": "dft", "energy_above_hull_meV_per_atom": 84, "magnetic_order": "none"}, "notes_on_the_results": {"notes": ["At Sb, a coarser mesh of k-points changes the quadrupole coupling by 0.23 mm/s.", "By Löwdin's projections, Sb's valence shell holds 1.81 s and 3.38 p electrons, of which the p orbital along the axis of Vzz holds 1.06 electrons, and the two across it 1.16 each on average. These counts move charge from anions to cations, so they compare only between sites with like neighbours, and to about 0.03 electron. In our tests an imbalance of under 0.2 electron followed the gradient poorly. In a few test crystals an s electron was worth about −19 mm/s of shift, and a p electron +1."]}, "run_times": {"this_property": ["r²SCAN single point with electric field gradients, 2 runs (16 atoms): 43 s (375 k-points) and 70 s (640 k-points) on 16 vCPUs (Intel Xeon).", "r²SCAN single point (16 atoms, 864 k-points): 2.1 min on 16 vCPUs (Intel Xeon).", "Together these used 65 vCPU-minutes."]}}